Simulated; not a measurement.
{"formula": "Ti8GeSi7", "space_group": "P-1", "property": "dilute substitutional solute", "of": {"solute": "As"}, "method": {"name": "r²SCAN supercell, relaxed in a fixed cell and corrected for its strain", "program": "dft", "known_error": "In pure non-magnetic metals, plain r²SCAN missed 22 measured heats of solution by 0.13 eV on average and up to 0.5, 32 changes of volume by 0.6 Å³ and up to 3.8, with transition metals' the worst, and 18 bindings with a vacancy by 0.07 eV and up to 0.2, and all three heats at saturation were 0.3 to 0.7 eV too high; no compound was checked."}, "notes": ["One atom of As took the place of one of Ge or Si or Ti in a supercell of 64 atoms that repeats every 9.8 Å, and the atoms were relaxed in the fixed cell. Each of 16 unlike sites was calculated.", "An element's sites are numbered in the order in which the structure lists them."], "values": {"replaces": "Ge", "heat_of_solution_from_its_element_eV": -0.14, "chemical_potential_of_the_replaced_atom_for_that_heat_from_its_element_eV": 0.0, "heat_of_solution_at_saturation_eV": 0.66, "change_of_volume_Å3_per_solute_atom": -0.4}, "structure": {"cell": {"a": 8.227, "b": 8.233, "c": 8.837, "alpha": 110.16, "beta": 110.12, "gamma": 105.11}, "sites": [["Ti", "2i", 0.0361, 0.2114, 0.3754], ["Ti", "2i", 0.0871, 0.405, 0.1279], ["Ti", "2i", 0.1625, 0.8411, 0.3771], ["Ti", "2i", 0.2143, 0.0393, 0.1246], ["Ti", "2i", 0.2862, 0.4585, 0.872], ["Ti", "2i", 0.3359, 0.6592, 0.6243], ["Ti", "2i", 0.4129, 0.0894, 0.8751], ["Ti", "2i", 0.4608, 0.2888, 0.6227], ["Ge", "2i", 0.2594, 0.7118, 0.1248], ["Si", "2i", 0.0121, 0.4679, 0.625], ["Si", "2i", 0.0934, 0.1368, 0.8748], ["Si", "2i", 0.1565, 0.112, 0.625], ["Si", "2i", 0.2382, 0.7831, 0.8725], ["Si", "2i", 0.344, 0.3869, 0.3751], ["Si", "2i", 0.4068, 0.3622, 0.1249], ["Si", "2i", 0.49, 0.0353, 0.3773]], "relaxed_in": "r²SCAN", "starting_structure": "an ordered model of a disordered alloy, made by putting other elements into a structure from the Materials Project or the Crystallography Open Database and relaxing it with the learned potential PET-OMat"}, "ground_state": {"method": "r²SCAN", "program": "dft", "energy_above_hull_meV_per_atom": 8, "magnetic_order": "none"}, "notes_on_the_results": {"notes": ["Its heat of solution on Ge is −0.14 eV, counted from black As (space group Cmce, not its usual form), so dissolving it gives off heat. That is for the growth of the host that favours the solute most, with a chemical potential, counted from the element at 0 K, of 0.00 eV for Ge, in equilibrium with elemental Ge. The heat would be −0.07 eV on Si4, −0.07 eV on Si7, −0.03 eV on Si1, −0.02 eV on Si6, −0.02 eV on Si2, −0.01 eV on Si3, 0.00 eV on Si5, 2.64 eV on Ti8, 2.65 eV on Ti5, 2.71 eV on Ti4, 2.74 eV on Ti7, 2.74 eV on Ti3, 2.76 eV on Ti1, 2.83 eV on Ti6 and 2.95 eV on Ti2, in the growth that favours each. At saturation the heat on Ge is 0.66 eV, with chemical potentials, counted from the elements at 0 K, of −0.80 eV for As and 0.00 eV for Ge, in equilibrium with elemental Ge, solid Ti₅Ge₄ from the Materials Project, solid TiSi from the Materials Project and solid Ti₅Si₂As₂ from Alexandria. That heat depends on how stable solid Ti₅Si₂As₂ really is, for which only a predicted structure was used. The higher the heat at saturation, the less dissolves.", "With the As on Ge, relaxing moves the nearest atoms: 2 Si by 0.04 Å outwards; 7 Ti by 0.01 Å inwards on average. The As stays on the site, and as nearest neighbours has 2 Si at 2.51 Å and 7 Ti at 2.56 to 2.80 Å. By the cell's stress and the host's bulk modulus, each atom of As would shrink the crystal by 0.4 Å³, or 2% of a mean atom's volume. This state has no moments, and no run started with one on the solute.", "On Si4 the As would change the volume by +2.1 Å³, and has 1 Si at 2.51 Å, 7 Ti at 2.53 to 2.84 Å and 1 Ge at 2.59 Å. On Si7 it would change the volume by +2.1 Å³, and has 1 Si at 2.50 Å, 7 Ti at 2.55 to 2.84 Å and 1 Ge at 2.59 Å. On Si1 it would change the volume by +2.0 Å³, and has 2 Si at 2.51 Å and 7 Ti at 2.56 to 2.81 Å. On Si6 it would change the volume by +1.9 Å³, and has 2 Si at 2.50 Å and 7 Ti at 2.55 to 2.78 Å. On Ti8 it would change the volume by +7.4 Å³, ends 0.65 Å off the site, and has 3 Si at 2.30 to 2.59 Å and 2 Ti at 2.66 Å.", "No site between the atoms was calculated. Each cell was relaxed again after the As had been pushed 0.3 Å off its place, so that no symmetry could hold it. That gained no more than 0.02 eV. A lower form may still have been missed. Zero-point motion and the entropy of vibrations are left out."]}, "run_times": {"this_property": ["Choice of a supercell: 3 s on 16 vCPUs (AMD EPYC).", "r²SCAN single point (32 atoms, 288 k-points): 4 s on one H100 GPU.", "r²SCAN single point, 34 runs: from 56 s (32 atoms, 288 k-points) to 5.0 min (64 atoms, 144 k-points) on 16 vCPUs (AMD EPYC), summing to 91 min.", "r²SCAN relaxation in a fixed cell, 48 runs (64 atoms, 16 k-points): from 43 s (3 steps) to 1.7 min (8 steps) on 16 vCPUs (AMD EPYC), summing to 49 min.", "Together these used 37 vCPU-hours and 4 s of an H100.", "Its runs, timed or not, include those on the perfect crystal, but not any shared ones behind its elements' energies and its competing phases."]}}